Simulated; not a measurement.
{"formula": "FeTi3Te6", "space_group": "R-3", "property": "plasma frequency and Fermi velocity", "method": {"name": "r²SCAN", "program": "The DFT code and BoltzTraP2 26.3.1", "known_error": "In our tests on 28 metals, its plasma frequencies missed the measured ones by 13% in the median and were mostly too high, most of all in the magnets Fe and FeSn, at 1.7 and 2.6 times the measured."}, "notes": ["BoltzTraP2 interpolated the bands from 9346 irreducible k-points. The sums over the Fermi surface are at 300 K, without spin–orbit coupling. The plasma frequency is Drude's, unscreened. All electrons are taken to have one mean free path λ, which isn't calculated. Correlations that make electrons heavier are left out.", "These are the figures of the magnetic order that is given, and can change much with that order.", "The remaining notes are on the crystal's structure and ground state.", "r²SCAN can give a metal moments that are too large, or that the real one lacks, and can choose the wrong order.", "r²SCAN puts the magnetic metals Cr, Fe and Co too low in energy beside many of their compounds, so this crystal's energy above the hull may be too high."], "values": {"plasma_frequency_eV": 1.03, "rms_fermi_velocity_1e5_m_per_s": 1.73, "resistivity_times_mean_free_path_1e-16_ohm_m2": 91.7, "lowest_plasma_frequency_eV": 0.97, "highest_plasma_frequency_eV": 1.06, "resistivity_times_mean_free_path_along_best_axis_1e-16_ohm_m2": 84.3, "resistivity_times_mean_free_path_along_worst_axis_1e-16_ohm_m2": 111, "spin_polarisation_of_current_percent": -64}, "structure": {"cell": {"a": 6.788, "c": 19.05}, "sites": [["Fe", "3a", 0, 0, 0], ["Ti", "3b", 0, 0, 0.5], ["Ti", "6c", 0, 0, 0.1613], ["Te", "18f", 0.0022, 0.342, 0.9195]], "relaxed_in": "r²SCAN", "starting_structure": "a guess, made by putting other elements into a known structure and scaling its cell"}, "ground_state": {"method": "r²SCAN", "program": "dft", "energy_above_hull_meV_per_atom": 62, "magnetic_order": "ferrimagnetic"}, "notes_on_the_results": {"notes": ["The plasma frequency is 1.06 eV in the ab plane and 0.97 along c, with a root mean square of 1.03.", "The resistivity times λ is 84.3 × 10⁻¹⁶ Ω m² in the ab plane and 111 along c, with a harmonic mean of 91.7.", "The mean plasma frequency is 0.44 eV for the majority spin and 0.94 eV for the minority spin, which add in squares. In these sums the two spins have 0.03 and 0.32 states per eV and atom, with root-mean-square velocities of 2.64 and 1.63 × 10⁵ m/s. With one relaxation time, the current's spin polarisation is 64%, in favour of the minority spin."]}, "run_times": {"this_property": ["r²SCAN single point with band energies, 28 runs (10 atoms, 432 k-points, spin-polarised): from 20 s (bands at 60 k-points) to 78 s (bands at 658 k-points) on 16 vCPUs (AMD EPYC), summing to 24 min.", "BoltzTraP2, band interpolation and Boltzmann transport, 4 runs (10 atoms, 17 bands): from 4 s (60 irreducible k-points) to 12 s (1,074 irreducible k-points) on 4 vCPUs (AMD EPYC), summing to 25 s.", "BoltzTraP2, band interpolation and Boltzmann transport, 2 runs (10 atoms, 17 bands): 59 s (3,290 irreducible k-points) and 7.1 min (9,346 irreducible k-points) on 32 vCPUs (AMD EPYC).", "Together these used 11 vCPU-hours."]}}